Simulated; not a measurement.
{"formula": "Fe3CuSb8", "space_group": "P2/m", "property": "orbital make-up of the electronic states", "method": {"name": "r²SCAN, with Löwdin's projections of the states", "program": "our DFT code", "known_error": "In our tests on 61 crystals, our DFT code and VASP agreed within 0.05 eV on a centre and 1 point on a share nine times in ten, but another choice of orbitals often changes a share by 10 to 60% of itself, and typically moves a centre by 0.1 eV, or by 0.3 for an early metal's d and 0.7 for a metal's p."}, "notes": ["Our DFT code projects the states on free atoms' orbitals, made orthogonal by Löwdin's method, and our own script averages over energy, so counts and shares are approximate.", "A shell's centre is the mean energy of the middle 80% of its filled states, over all its element's atoms, and its marks are the means around their 10% and 90% points. Its count includes its share of the bonds, so a formally empty shell has one too.", "Energies are from the Fermi level, and states are counted down to −12 eV, or −17 for Sb 5s and Sb 5p. A shell may have gaps between its marks, so its centre is a mean and needn't be a level. Weight in a distant band can pull a mark far out, and the centre too.", "Densities of states are of both spins, and are converged to about 5%, except beside narrow peaks and in dips. Those at the Fermi level are averaged over about 0.1 eV, so beside a steep edge they take in its tail.", "The rest of the states lies in shells that aren't named, such as most elements' outer s, or in no orbital, as between the atoms. Most metals' empty p shells aren't projected on, so their neighbours' counts and shares take in part of that weight.", "These states are calculated without spin–orbit coupling, which would split Sb 5p.", "The remaining notes are on the crystal's structure and ground state.", "r²SCAN puts the magnetic metals Cr, Fe and Co too low in energy beside many of their compounds, so one that has been made can seem unstable, most of all where that element is among its competing phases.", "r²SCAN can give a metal moments that are too large, or that the real one lacks, and can choose the wrong order."], "values": {"filled_shells": {"Fe 3d": {"electrons_per_atom": 7.0, "centre_eV": -2.15, "lower_mark_eV": -3.9, "upper_mark_eV": -0.6}, "Cu 3d": {"electrons_per_atom": 9.7, "centre_eV": -3.77, "lower_mark_eV": -4.6, "upper_mark_eV": -2.9}, "Sb 5s": {"electrons_per_atom": 1.7, "centre_eV": -9.46, "lower_mark_eV": -11.7, "upper_mark_eV": -4.9}, "Sb 5p": {"electrons_per_atom": 3.4, "centre_eV": -3.28, "lower_mark_eV": -7.0, "upper_mark_eV": -1.0}}, "states_at_the_fermi_level_per_eV_per_atom": 0.35, "mean_states_per_eV_per_atom_in_ranges_from_the_fermi_level": {"−1.5 to 0 eV": 0.65, "−0.3 to 0 eV": 0.35, "0 to 0.3 eV": 0.38, "0 to 1.5 eV": 0.56}, "shares_at_the_fermi_level_percent": {"Fe 3d": 48, "Sb 5p": 39, "Sb 5s": 5, "Cu 3d": 3, "the rest": 5}, "states_at_the_fermi_level_per_eV_per_atom_of_its_element": {"Fe 3d": 0.68, "Cu 3d": 0.14, "Sb 5s": 0.027, "Sb 5p": 0.21}}, "structure": {"cell": {"a": 5.698, "b": 3.45, "c": 13.054, "beta": 90.04}, "sites": [["Fe", "1a", 0, 0, 0], ["Fe", "2n", 0.4973, 0.5, 0.7501], ["Cu", "1c", 0, 0, 0.5], ["Sb", "2m", 0.1974, 0, 0.6855], ["Sb", "2m", 0.2058, 0, 0.1792], ["Sb", "2n", 0.3028, 0.5, 0.928], ["Sb", "2n", 0.3161, 0.5, 0.4257]], "relaxed_in": "r²SCAN", "starting_structure": "a calculated one, made by putting other elements into a structure from the Materials Project or the Crystallography Open Database and relaxing it with the learned potential PET-OMat"}, "ground_state": {"method": "r²SCAN", "program": "our DFT code", "energy_above_hull_meV_per_atom": 81, "magnetic_order": "antiferromagnetic"}, "notes_on_the_results": {"notes": ["Within 1.5 eV of the Fermi level the density of states, per eV and atom and averaged over about 0.1 eV, is highest (0.92) at the lower end of that range. Within 1.5 eV of the Fermi level it is lowest (0.34) at −0.10 eV."]}, "run_times": {"this_property": ["Our DFT code, r²SCAN single point with density of states (24 atoms, 180 k-points, 684-point k-mesh for the density of states, spin-polarised): 4.2 min on 16 vCPUs (AMD EPYC)."]}}